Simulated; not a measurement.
{"formula": "C22H40N4", "space_group": "P-1", "property": "refractive index and optical absorption", "method": {"name": "r²SCAN+rVV10 by independent particles, moved to HSE06's gap, without excitons, local fields, phonons or spin–orbit coupling", "program": "dft", "known_error": "In our tests on three crystals of molecules or rare-gas atoms the refractive index was 6 to 9% too high, partly because their relaxed cells are denser than the measured ones."}, "notes": ["Local fields, which are strong in a molecule or a molecular ion, would lower the index most along its bonds, and can halve the birefringence.", "The onsets rest on HSE06's gap, which is too narrow in such crystals, and leave out excitons, which lower a real edge and so take back much of that error, or reverse it. In our two tests, that gap lay 0.3 and 0.4 eV above the measured edge of absorption.", "Coordinates of k are in the reciprocal axes of the conventional cell."], "caution": "The crystal's structure or ground state is in some doubt; see the notes after the results.", "structure": {"cell": {"a": 6.338, "b": 7.64, "c": 11.317, "alpha": 85.09, "beta": 76.1, "gamma": 73.85}, "sites": [["C", "2i", -0.0205, 0.3821, 0.2279], ["C", "2i", 0.0213, 0.8223, 0.3138], ["C", "2i", 0.0724, 0.9048, 0.1053], ["C", "2i", 0.1555, 0.9902, 0.8844], ["C", "2i", 0.1627, 0.7351, 0.4052], ["C", "2i", 0.1672, 0.3581, 0.1133], ["C", "2i", 0.2422, 0.4957, 0.7949], ["C", "2i", 0.2285, 0.8961, 0.9826], ["C", "2i", 0.3254, 0.8438, 0.416], ["C", "2i", 0.3846, 0.2278, 0.1339], ["C", "2i", 0.471, 0.7607, 0.5064], ["H", "2i", 0.0422, 0.7523, 0.7388], ["H", "2i", 0.068, 0.0359, 0.6597], ["H", "2i", 0.0294, 0.4384, 0.2996], ["H", "2i", 0.1113, 0.2466, 0.6821], ["H", "2i", 0.0511, 0.7238, 0.4945], ["H", "2i", 0.1144, 0.3063, 0.0409], ["H", "2i", 0.2248, 0.3602, 0.8273], ["H", "2i", 0.1969, 0.491, 0.0823], ["H", "2i", 0.2721, 0.9835, 0.7967], ["H", "2i", 0.2265, 0.9827, 0.4427], ["H", "2i", 0.2954, 0.5534, 0.8643], ["H", "2i", 0.2562, 0.5958, 0.3771], ["H", "2i", 0.3773, 0.4782, 0.7129], ["H", "2i", 0.3575, 0.0938, 0.1649], ["H", "2i", 0.3671, 0.7454, 0.5969], ["H", "2i", 0.4211, 0.3745, 0.5218], ["H", "2i", 0.4194, 0.1555, 0.4852], ["H", "2i", 0.4323, 0.8566, 0.3257], ["H", "2i", 0.4393, 0.2785, 0.2065], ["H", "2i", 0.472, 0.7355, 0.0563], ["N", "2i", 0.1616, 0.8159, 0.192], ["N", "2i", 0.4392, 0.7922, 0.976]], "relaxed_in": "r²SCAN+rVV10", "starting_structure": "a measured one from the Crystallography Open Database"}, "values": {"refractive_index_at_long_wavelengths": 1.74, "electronic_permittivity": 3.03, "refractive_index_at_589_nm": 1.84, "refractive_index_at_589_nm_by_polarisation": {"at 21° from b": 1.58, "at 53° from a": 1.71, "at 44° from c": 2.17}, "birefringence_at_long_wavelengths": 0.387, "birefringence_at_589_nm": 0.586, "abbe_number": null, "onset_of_direct_absorption_at_1_per_μm_eV": 2.74, "onset_above_band_gap_eV": 0.02, "onset_of_direct_absorption_at_10_per_μm_eV": 3.06, "direct_absorption_at_589_nm_per_μm": 0, "efficiency_of_an_ideal_solar_cell_0.5_μm_thick_by_direct_absorption_percent": 5.9}, "ground_state": {"method": "r²SCAN+rVV10", "program": "dft", "energy_above_hull_meV_per_atom": 94, "magnetic_order": "none"}, "notes_on_the_results": {"notes": ["Every transition is moved up by 0.73 eV, which makes the least direct gap 2.74 eV, as in HSE06. That is also its band gap, to within 0.02 eV.", "The transition across r²SCAN+rVV10's least direct gap, at the zone-boundary point k = (0.5, 0, 0), is forbidden or nearly so: its Kane energy 2|p|²/m is under 0.01 eV. The first transition at that point whose mean Kane energy is 1 eV or more lies 0.40 eV higher.", "Some polarisation reaches 1 per μm at 2.74 eV, and each has done so by 4.57 eV. But they don't all reach it at once until 5.71 eV.", "Up to 10 eV, the mean ε₂, smoothed by 0.1 eV, has 5 peaks, of which the lowest in energy and the most prominent are 3.5 at 3.2 eV, 1.3 at 4.7 eV, 2.2 at 5.9 eV and 1.1 at 8.0 eV.", "The mean index rises by 0.1345 from 656 to 486 nm, for an Abbe number of 6.2, which doesn't count, since the crystal absorbs at or near those wavelengths.", "Sunlight (AM1.5G) offers 3.8 mA/cm² above the band gap of 2.72 eV, of which a film 500 nm thick on a mirror, with no reflection at its front, absorbs 2.6. With only the radiative loss of a perfect absorber with that gap, a film's efficiency would be 5.9%.", "The remaining notes are on the crystal's structure and ground state.", "Its volume ends 8% smaller than in the measured structure from which it began. The calculation leaves out thermal and zero-point expansion.", "In our tests on crystals of molecules, so narrow a gap in r²SCAN+rVV10 was typically 25 to 40% narrower than HSE06's, which may itself be too narrow."]}, "run_times": {"this_property": ["HSE06 single point with band energies (66 atoms, 18 k-points, bands at 7 k-points): 28 s on 32 vCPUs (AMD EPYC).", "r²SCAN+rVV10 single point with independent-particle optics (66 atoms, 40 k-points, 213 bands, k·p interpolation between the k-points): 50 s on 16 vCPUs (AMD EPYC).", "r²SCAN+rVV10 single point with independent-particle optics (66 atoms, 40 k-points, 1 k-point for the optics, 82 empty bands): 28 s on 16 vCPUs (AMD EPYC).", "Together these used 36 vCPU-minutes."]}}